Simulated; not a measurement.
{"film": "organosilicate glass (SiCOH) with one methyl group to each Si", "guest": "Zr", "method": "Plane-wave PAW DFT in our DFT code, at Γ, in fixed periodic cells with one added atom of the guest. Many starts were proposed by a learned potential, and r²SCAN found every structure here, with a cutoff of 330 eV, coarse grids and a held total spin. Energies are single points at those structures, with a free spin and the program's search for lower electronic states, in r²SCAN, r²SCAN+rVV10 and PBEsol at 570 eV, and in HSE06 and DD-PBE0 at 510 eV. (The cutoffs are smooth, and the program's warnings quote their upper ends, 10% higher.) Another method may prefer another site, spin or path than r²SCAN's. DD-PBE0 is PBE0 with 1/ε∞ of exact exchange, here 0.47. A full shell with a wide gap was tested for a magnetic state only in r²SCAN. There is no spin–orbit coupling, and no thermal or zero-point term. A cell's highest filled and lowest empty Kohn–Sham levels are given where they lie at the guest, shifted for its images, which can put them outside the gap.", "cells": "The film is modelled by 5 periodic cells, with no surface, which were chosen from 12 for a low energy and a wide gap. Each was built from chosen groups, with no dangling bond, by Wooten, Winer and Weaire's bond switching on our own rough springs, at a chosen 1.3 g/cm³, so its chemistry is assumed, and a deposited film has more defects. The learned potential PET-MAD-S 1.6 then relaxed each, with or without a brief anneal, and kept whichever of 70 or more local disturbances lowered it, and r²SCAN+rVV10 relaxed it to zero stress. This record uses 3 of them.", "check_against_measurements": "We found no measured energy of solution or charge level to check these against. Ten ions' bonds in silica, two silicate glasses and As₂Se₃ were a mean of 3.7% from those in X-ray absorption, and mostly too long, which missed our mark of 3%. The measured ions have compensating charges nearby, which these lack, and six are in a glass of another composition.", "known_errors": "Cells scatter by a median 0.14 eV, and in 10 trials another seed's first search moved the stablest energy by a mean of 0.15 eV (each about 6% of a typical one), and at worst by 0.65 eV. In cells four times as large, 9 energies at charge +1 moved by a mean of 0.02 eV (about 1%), 16 at +2 by 0.10 eV (2%), and 10 at higher charges by 0.25 eV (5%), and at worst by 0.53 eV. About a tenth of charged sites have a potential that is centred away from the guest, and can be further off. VASP's r²SCAN, at the same structures, differed from 21 energies of solution by a mean of 0.04 eV (1.5%). A search twice as hard found a site over 0.1 eV lower for 16 of 81 charges, and ended that much higher for 3. Real films have rarer and deeper sites, and other defects, than a few small cells do, and their density may differ.", "film_alone": {"atoms_in_a_cell": {"Si": 22, "C": 22, "O": 33, "H": 66}, "density_g_per_cm3": 1.5, "r²SCAN_permittivity_at_Γ_as_a_median_of_three_cells": {"static": 3.07, "optical": 2.14}, "gap_at_Γ_eV": {"r²SCAN": 6.06, "r²SCAN+rVV10": 5.91, "PBEsol": 5.47, "HSE06": 6.88, "DD-PBE0": 9.55}}, "definitions": "An energy of solution is that of moving one atom from its own crystal (hcp Zr, relaxed in each semilocal method on a dense mesh), or from the vacuum, to the lowest site found in a cell. Any electrons go to or from the middle of that method's gap. A real contact sets another Fermi level, and each eV higher adds the charge × 1 eV, so a negative energy needn't mean that the metal dissolves. A charge is the whole cell's, and needn't be the guest's oxidation state. Its images are corrected by Kumagai and Oba's scheme. Charges from 0 to +2 were tried. A learned potential relaxed over 100 starts in a cell, in its voids and its bonds, and at each charge r²SCAN relaxed the lowest few and some others. The guest replaces no atom, so a slow reaction with the film could end lower. A charge has values only if r²SCAN leaves no loose electron, hole or spin in the film in at least half of the cells, though the film's own bonds may take up or give a pair of electrons. A level under 0 or over the gap lies in a band. Two of the film's atoms count as bonded up to 0.33 Å over their covalent radii's sum, unless both are Si, Ge, B or P and they share two or more N, O or C neighbours. A bond is listed as broken or made only if their distance also changes by over 0.5 Å, and a metal's contacts with metals, Si or Ge aren't listed.", "stablest_charge_at_mid-gap": {"r²SCAN": "+1", "PBEsol": "+1", "HSE06": "+1", "DD-PBE0": "+1"}, "its_mean_energy_of_solution_eV": {"from_the_free_atom": {"DD-PBE0": -4.06}}, "references'_moments_μB": {"the_free_atom": 4.0}, "mean_charge_levels_over_the_valence_edge_eV": {"r²SCAN": {"+2/+1": 2.06}, "r²SCAN+rVV10": {"+2/+1": 2.08}, "PBEsol": {"+2/+1": 2.15, "+1/0": 2.91}, "HSE06": {"+2/+1": 2.72, "+1/0": 4.01}, "DD-PBE0": {"+1/0": 5.75}}, "methods_agree_on": {"the_stablest_charge": true, "the_sign_from_its_crystal": true, "the_sign_from_the_free_atom": true}, "by_charge": {"+1": {"mean_from_the_free_atom_eV": {"DD-PBE0": -4.06}, "r²SCAN_lowest_sites": {"cell 1": {"charge_correction_in_that_eV": 0.56, "film's_bonds_changed": {"broken": {"C–H": 1}}, "guest's_Bader_charge_e": 1.99, "cell's_moment_μB": 1.0, "guest's_Hirshfeld_moment_μB": 0.76, "highest_filled_level": {"over_the_film's_valence_edge_eV": 2.32, "share_on_the_guest": 0.66}, "lowest_empty_level": {"over_the_film's_valence_edge_eV": 3.93, "share_on_the_guest": 0.65}}, "cell 2": {"charge_correction_in_that_eV": 0.56, "film's_bonds_changed": {"broken": {"C–H": 1}}, "guest's_Bader_charge_e": 1.95, "cell's_moment_μB": 1.0, "guest's_Hirshfeld_moment_μB": 0.81, "highest_filled_level": {"share_on_the_guest": 0.67}, "lowest_empty_level": {"over_the_film's_valence_edge_eV": 3.66, "share_on_the_guest": 0.63}}, "cell 3": {"charge_correction_in_that_eV": 0.53, "film's_bonds_changed": {"broken": {"Si–O": 2, "C–H": 1}, "made": {"Si–C": 1, "Si–H": 1}}, "neighbours_Å": "O 1.98, O 1.98, O 2.36, O 2.46, O 2.49, O 2.69", "guest's_Bader_charge_e": 2.13, "cell's_moment_μB": 1.0, "guest's_Hirshfeld_moment_μB": 0.8, "highest_filled_level": {"over_the_film's_valence_edge_eV": 2.17, "share_on_the_guest": 0.67}, "lowest_empty_level": {"over_the_film's_valence_edge_eV": 4.13, "share_on_the_guest": 0.66}}}}, "+2": {"mean_from_its_crystal_eV": {"r²SCAN": 2.88, "r²SCAN+rVV10": 2.65, "PBEsol": 2.86}, "mean_from_the_free_atom_eV": {"r²SCAN": -2.79, "r²SCAN+rVV10": -3.31, "PBEsol": -3.93, "HSE06": -3.1}, "r²SCAN_lowest_sites": {"cell 2": {"charge_correction_in_that_eV": 2.14, "film's_bonds_changed": {"broken": {"C–H": 1}}, "guest's_Bader_charge_e": 2.33, "cell's_moment_μB": 0, "lowest_empty_level": {"over_the_film's_valence_edge_eV": 2.04, "share_on_the_guest": 0.64}}, "cell 3": {"charge_correction_in_that_eV": 2.15, "film's_bonds_changed": {"broken": {"C–H": 1}}, "guest's_Bader_charge_e": 2.37, "cell's_moment_μB": 0, "highest_filled_level": {"over_the_film's_valence_edge_eV": -1.63, "share_on_the_guest": 0.19}, "lowest_empty_level": {"over_the_film's_valence_edge_eV": 2.02, "share_on_the_guest": 0.62}}}}}, "doubts": ["The cells are too small for a higher charge, which may be stabler."], "run_times": ["the guest's starting places, by geometry alone, 3 runs: 15 to 22 s each on 4 vCPUs (AMD EPYC 9755).", "relaxations with a learned potential, and not DFT, 18 runs (144 atoms): 7 to 42 s each on one shared H100.", "relaxations at each charge, in r²SCAN at the searches' cutoff, in our DFT code, 3 runs (144 atoms): 140 to 169 s each on one H100.", "single points in r²SCAN, then r²SCAN+rVV10, then PBEsol, with the search for lower states, in our DFT code, 12 runs (143 to 144 atoms): 48 to 233 s each on 8 vCPUs (AMD EPYC, AMD EPYC 9755, Intel Xeon).", "single points in HSE06, then DD-PBE0, with the search for lower states, in our DFT code, 3 runs (143 atoms): 13 to 17 s each on one H200.", "relaxations at each charge, in r²SCAN at the searches' cutoff, in our DFT code, 2 runs (144 atoms): 343 to 771 s each on 4 vCPUs (AMD EPYC 9755).", "single points in HSE06, then DD-PBE0, with the search for lower states, in our DFT code, 9 runs (144 atoms): 27 to 39 s each on one H100.", "relaxations of the film with the guest taken out, in r²SCAN at the searches' cutoff, in our DFT code, 3 runs (143 atoms): 420 to 533 s each on 4 vCPUs (AMD EPYC 9755).", "single points in r²SCAN, with the search for lower states, in our DFT code, 2 runs (143 atoms): 55 to 97 s each on 8 vCPUs (AMD EPYC 9755).", "the free atom in r²SCAN, in our DFT code (1 atoms): 1,480 s on 8 vCPUs (AMD EPYC 9755).", "the free atom in r²SCAN+rVV10, in our DFT code (1 atoms): 1,393 s on 8 vCPUs (AMD EPYC 9755).", "the free atom in PBEsol, in our DFT code (1 atoms): 1,204 s on 8 vCPUs (AMD EPYC 9755).", "the free atom in HSE06, in our DFT code (1 atoms): 2,988 s on 8 vCPUs (AMD EPYC 9755).", "the free atom in DD-PBE0, in our DFT code (1 atoms): 4,196 s on 8 vCPUs (AMD EPYC 9755).", "the guest's own crystal, relaxed in r²SCAN, in our DFT code (2 atoms): 22 s on 8 vCPUs (AMD EPYC 9755).", "the guest's own crystal, relaxed in r²SCAN+rVV10, in our DFT code (2 atoms): 23 s on 8 vCPUs (AMD EPYC 9755).", "the guest's own crystal, relaxed in PBEsol, in our DFT code (2 atoms): 19 s on 8 vCPUs (AMD EPYC 9755)."]}